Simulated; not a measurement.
{"material": "amorphous SiO₂/largely crystalline HfO₂ with an oxide layer of 50% Ta and 50% Zr, at 10.9×10¹⁴ cations/cm²", "family": "thinner and thicker dipole layers between amorphous silica and largely crystalline hafnia", "design": {"dopant": "Ta", "codopant": "Zr", "share": 50, "cations": 12}, "added_cations_1e14_per_cm2": {"Ta": 5.44, "Zr": 5.44}, "method": "Learned potentials made this structure. NEP89 quenched the two films, and PET-MAD relaxed them, and then, with every mass set to 25 u, melted the middle of the stack at 5000 K, held it at 3200 K for 4.5 ps, cooled it to 1400 K in 9 ps and then to 100 K, and relaxed it. r²SCAN at 500 eV (PAW, Γ point, dipole correction) then relaxed it for up to 12 steps, towards 0.12 eV/Å. Atoms tagged 0 stayed where the potentials put them, and those tagged 2 moved as one body. The undoped stacks' and crystalline oxides' values were calculated beforehand in the DFT code, with the same PAW files. A threshold shift is the vacuum step of a blank, which is the same stack with a layer of HfO₂, less this stack's. The blank's layer has as many cations as this one. What HSE06 adds to the blank is taken from a blank with eight. No cell was tested for whether bonds still join the silica to the hafnia.", "check_against_measurements": "At this dose the method failed its check. With La, Al and Y, mean shifts from the blank were 0.37 V off, where predicting no shift gives 0.29, though the three came out in the measured order. From the stack with no layer, which wasn't the check's zero, they were 0.20 V off. The measured values were interpolated or scaled from other doses, and the other elements and quantities are unchecked at this one. Measured with Ta alone, in other stacks: about +0.1 V from a cap of unknown dose (Sato et al., VLSI Symposium 2008). No measured shift was compared for Zr.", "limits": "There is no silicon channel, gate metal or fixed charge, and the layer was put at the interface by hand. The potentials have no explicit long-range electrostatics. PET-MAD's energies favour large dipoles more than r²SCAN's do, so it probably exaggerates differences between layers. The slab's free faces can set its gap. The melt's height is fixed by an assumed volume for each oxide, which the added thickness mostly repeats.", "note": "This is one small glass. Its step scatters from glass to glass by 0.6 to 1.2 V, depending on the layer, so only the mean of many is a prediction. A state's shares are as the DFT code divides it among the atoms, and another division would give other shares.", "zero_of_the_shifts": "The blank only adds HfO₂ to HfO₂, which should shift nothing, yet its vacuum step lies 0.41 ± 0.05 V from that of the stack with no layer, for an unknown cause. So the zero of these shifts is unsure by about that much, and those from the blank were mostly more negative than the measured ones. This layer's mean shift is negative from the blank and positive from the stack with no layer, so the calculation doesn't show which way it moves a threshold.", "threshold_shift_of_all_cells_V": {"mean": -0.177, "standard_error": 0.065, "cells": 128, "mean_from_the_stack_with_no_layer": 0.232}, "r2SCAN": {"vacuum_step_hafnia_less_silica_eV": -2.033, "slab_gap_eV": 4.099, "highest_filled_state_shares": {"O": 0.96, "Si": 0.03, "Hf": 0.0, "Zr": 0.01, "Ta": 0.0}, "lowest_empty_state_shares": {"O": 0.34, "Si": 0.0, "Hf": 0.07, "Zr": 0.17, "Ta": 0.42}, "threshold_shift_V": 0.964, "largest_force_left_eV_per_angstrom": 0.098, "dopants": {"Ta": {"effective_coordination_number": 4.22, "oxygen_bond_angstrom": 1.878, "share_of_its_oxygens_on_Si": 0.24, "share_of_its_oxygens_on_Hf": 0.24}, "Zr": {"effective_coordination_number": 4.68, "oxygen_bond_angstrom": 2.034, "share_of_its_oxygens_on_Si": 0.2, "share_of_its_oxygens_on_Hf": 0.28}}, "Si_O_Si_bridges": 43, "oxygens_on_one_Si": 10, "O_O_bonds": 0}, "HSE06_on_that_structure": {"vacuum_step_hafnia_less_silica_eV": -2.172, "slab_gap_eV": 5.236}, "structure_from_the_learned_potentials": {"cell_angstrom": [10.5, 10.5, 31.0], "elements": "O O Si O Si O Si O O O O Si O Si O O Si O O O O O O Si O O O O Si O O O Si Si Si O O Si O O Si O Si O O Si Si O O Si O Si Si O Si Si O O O O O O O O O O O Si O O Si Si O O Hf Hf O O O Hf Hf O O O O Hf Hf O Hf O Hf Hf O O O O O O O Hf Hf O O O O O O O O O Hf Hf O O O Hf Hf O O Hf O Hf O O O O Hf O Hf Hf O Hf Hf O O O O O Hf O Hf O O O O O O O O O O O O Zr Ta O O O O O O O Ta O Ta O Ta Zr Zr O Zr O Zr O O O O O Zr O Ta O Ta", "tags": "000011001110110101010000001100001000010110110011101011110100011001001010111221221112122122212111212211112111122112121222212221112221122212121221111111111111111111111111111111111111111", "positions_angstrom": [[2.664, 7.051, 7.436], [5.564, 3.476, 7.907], [6.219, 0.589, 6.937], [2.446, 10.055, 8.847], [5.436, 2.578, 11.274], [0.093, 10.149, 12.849], [6.163, 3.412, 6.406], [1.375, 8.033, 5.403], [0.303, 9.804, 10.209], [6.776, 6.858, 9.999], [0.092, 7.721, 11.831], [8.824, 4.387, 7.225], [4.537, 2.41, 12.574], [9.237, 10.008, 13.734], [7.292, 1.156, 8.049], [8.116, 9.112, 12.998], [5.41, 6.345, 5.913], [4.244, 7.328, 9.68], [6.736, 7.254, 5.604], [1.401, 7.582, 9.623], [0.376, 8.959, 7.654], [8.032, 5.595, 7.905], [9.531, 3.603, 8.465], [0.558, 3.048, 8.487], [3.46, 4.846, 8.485], [6.916, 9.828, 6.203], [4.241, 9.264, 14.302], [6.054, 9.384, 9.298], [0.179, 8.973, 6.056], [4.008, 6.889, 5.219], [3.392, 2.081, 8.507], [5.607, 4.732, 5.589], [0.812, 3.796, 11.332], [7.649, 8.38, 6.395], [3.836, 6.4, 8.363], [9.908, 4.815, 6.084], [5.872, 1.86, 5.94], [0.669, 8.656, 15.443], [5.21, 6.528, 7.512], [8.326, 3.847, 14.255], [0.69, 9.221, 11.67], [7.77, 8.082, 8.005], [5.657, 8.041, 10.141], [9.383, 6.841, 9.694], [9.162, 8.438, 5.757], [3.307, 0.58, 7.885], [7.984, 6.811, 8.942], [6.942, 2.972, 11.789], [0.629, 5.313, 10.834], [0.934, 4.253, 5.979], [1.996, 3.758, 12.383], [4.21, 3.451, 8.771], [6.71, 0.371, 9.555], [1.65, 9.963, 15.716], [1.174, 9.094, 9.025], [6.864, 9.767, 12.176], [0.987, 2.714, 5.357], [4.68, 3.646, 10.316], [1.383, 4.032, 7.508], [1.86, 5.415, 5.345], [4.829, 0.07, 7.633], [1.116, 2.936, 9.982], [7.628, 0.042, 10.89], [2.594, 0.757, 6.43], [7.766, 3.491, 6.425], [5.578, 1.321, 10.223], [0.278, 0.039, 5.55], [2.464, 6.873, 5.816], [5.8, 8.624, 11.67], [0.528, 1.597, 7.739], [0.255, 6.813, 10.503], [1.073, 1.298, 6.209], [10.054, 10.408, 21.969], [1.76, 4.961, 20.843], [8.558, 5.158, 21.626], [2.404, 8.704, 25.36], [0.934, 8.706, 23.967], [9.775, 1.966, 16.576], [8.904, 8.715, 23.759], [2.406, 1.702, 25.36], [8.641, 8.677, 21.636], [7.508, 10.428, 21.799], [6.762, 5.227, 16.525], [1.258, 10.455, 25.781], [1.198, 3.34, 18.25], [2.405, 5.2, 25.358], [10.322, 3.453, 24.244], [5.116, 1.772, 20.31], [7.659, 5.205, 25.344], [3.703, 6.952, 25.73], [5.068, 6.954, 24.254], [3.623, 1.657, 21.644], [3.702, 10.453, 25.735], [7.911, 3.382, 18.329], [9.794, 8.209, 20.007], [0.759, 10.304, 18.343], [8.905, 1.704, 23.762], [4.822, 10.396, 22.086], [0.937, 5.202, 23.961], [5.066, 10.454, 24.257], [3.513, 5.339, 21.709], [4.883, 6.886, 22.152], [1.656, 8.796, 20.477], [4.281, 5.872, 19.87], [3.651, 8.708, 23.774], [2.968, 0.565, 19.46], [10.003, 6.886, 22.16], [4.464, 3.555, 22.056], [2.329, 7.019, 22.067], [6.18, 8.705, 23.961], [5.069, 3.453, 24.254], [0.529, 3.537, 20.171], [9.97, 3.502, 22.041], [6.182, 1.702, 23.968], [9.75, 5.265, 19.934], [10.324, 6.954, 24.243], [3.267, 8.823, 21.731], [8.955, 6.957, 25.712], [6.512, 10.452, 25.779], [7.657, 8.705, 25.346], [8.908, 5.206, 23.759], [5.996, 7.036, 20.43], [1.258, 3.454, 25.781], [8.954, 10.457, 25.722], [3.654, 1.701, 23.774], [3.442, 8.69, 17.513], [1.128, 0.313, 20.395], [5.833, 10.206, 18.288], [7.66, 1.703, 25.35], [10.32, 10.457, 24.247], [3.702, 3.449, 25.73], [5.985, 10.394, 20.343], [8.705, 1.594, 21.57], [6.182, 5.205, 23.96], [6.513, 3.457, 25.775], [1.261, 6.951, 25.775], [1.871, 2.316, 20.988], [8.953, 3.456, 25.715], [0.877, 6.891, 20.641], [3.654, 5.2, 23.774], [6.422, 3.206, 19.76], [0.936, 1.705, 23.965], [6.514, 6.956, 25.774], [7.19, 8.678, 20.01], [5.716, 7.262, 18.263], [6.45, 9.033, 15.864], [8.437, 9.96, 17.746], [4.508, 3.664, 15.075], [1.609, 3.456, 15.278], [2.297, 9.287, 11.945], [10.034, 1.699, 20.034], [2.322, 0.078, 22.075], [1.858, 6.746, 18.831], [2.794, 0.04, 17.513], [2.57, 9.668, 13.805], [8.33, 7.417, 17.756], [3.767, 5.828, 16.902], [6.815, 1.469, 16.122], [6.179, 0.312, 13.199], [3.975, 0.903, 16.196], [7.459, 1.366, 19.707], [1.474, 8.052, 14.205], [3.608, 7.034, 18.34], [9.806, 4.988, 16.811], [5.068, 4.485, 16.6], [5.128, 3.498, 18.149], [0.363, 3.465, 16.603], [3.038, 2.885, 13.79], [5.554, 0.21, 15.124], [0.493, 7.751, 16.737], [8.219, 5.398, 17.918], [8.76, 1.045, 13.883], [8.086, 1.477, 17.533], [7.52, 6.931, 21.84], [7.05, 5.303, 19.862], [2.472, 1.028, 13.726], [9.674, 9.262, 15.112], [7.493, 3.352, 21.53], [10.001, 8.753, 18.109], [9.943, 3.187, 11.973], [6.799, 8.738, 17.631], [4.554, 8.605, 20.174], [8.42, 2.698, 12.962]]}, "structure_after_r2SCAN": {"cell_angstrom": [10.5, 10.5, 31.0], "elements": "O O Si O Si O Si O O O O Si O Si O O Si O O O O O O Si O O O O Si O O O Si Si Si O O Si O O Si O Si O O Si Si O O Si O Si Si O Si Si O O O O O O O O O O O Si O O Si Si O O Hf Hf O O O Hf Hf O O O O Hf Hf O Hf O Hf Hf O O O O O O O Hf Hf O O O O O O O O O Hf Hf O O O Hf Hf O O Hf O Hf O O O O Hf O Hf Hf O Hf Hf O O O O O Hf O Hf O O O O O O O O O O O O Zr Ta O O O O O O O Ta O Ta O Ta Zr Zr O Zr O Zr O O O O O Zr O Ta O Ta", "tags": "000011001110110101010000001100001000010110110011101011110100011001001010111221221112122122212111212211112111122112121222212221112221122212121221111111111111111111111111111111111111111", "positions_angstrom": [[2.664, 7.051, 7.436], [5.564, 3.476, 7.907], [6.219, 0.589, 6.937], [2.446, 10.055, 8.847], [5.31, 2.551, 11.266], [0.037, 10.206, 12.85], [6.163, 3.412, 6.406], [1.375, 8.033, 5.403], [0.332, 9.852, 10.228], [6.799, 6.872, 10.009], [0.016, 7.777, 11.812], [8.824, 4.387, 7.225], [4.321, 2.25, 12.474], [9.18, 10.086, 13.732], [7.292, 1.156, 8.049], [8.079, 9.139, 13.025], [5.41, 6.345, 5.913], [4.253, 7.327, 9.677], [6.736, 7.254, 5.604], [1.39, 7.604, 9.644], [0.376, 8.959, 7.654], [8.032, 5.595, 7.905], [9.531, 3.603, 8.465], [0.558, 3.048, 8.487], [3.46, 4.846, 8.485], [6.916, 9.828, 6.203], [4.169, 8.847, 14.418], [6.07, 9.389, 9.317], [0.179, 8.973, 6.056], [4.008, 6.889, 5.219], [3.392, 2.081, 8.507], [5.607, 4.732, 5.589], [0.728, 3.802, 11.365], [7.649, 8.38, 6.395], [3.836, 6.4, 8.363], [9.908, 4.815, 6.084], [5.872, 1.86, 5.94], [0.441, 8.524, 15.482], [5.21, 6.528, 7.512], [8.274, 3.904, 14.249], [0.66, 9.26, 11.702], [7.77, 8.082, 8.005], [5.664, 8.038, 10.145], [9.405, 6.757, 9.694], [9.162, 8.438, 5.757], [3.307, 0.58, 7.885], [8.002, 6.807, 8.941], [6.753, 2.979, 11.886], [0.739, 5.366, 10.967], [0.934, 4.253, 5.979], [1.761, 3.532, 12.547], [4.21, 3.451, 8.771], [6.677, 0.389, 9.577], [1.588, 9.632, 15.925], [1.164, 9.11, 9.032], [6.776, 9.757, 12.26], [0.987, 2.714, 5.357], [4.626, 3.671, 10.327], [1.383, 4.032, 7.508], [1.86, 5.415, 5.345], [4.829, 0.07, 7.633], [1.093, 2.986, 9.999], [7.504, 0.114, 10.997], [2.594, 0.757, 6.43], [7.766, 3.491, 6.425], [5.516, 1.349, 10.17], [0.278, 0.039, 5.55], [2.464, 6.873, 5.816], [5.771, 8.602, 11.681], [0.528, 1.597, 7.739], [0.261, 6.82, 10.535], [1.073, 1.298, 6.209], [9.807, 9.779, 22.158], [1.505, 4.335, 21.017], [8.282, 4.499, 21.822], [2.119, 8.049, 25.566], [0.649, 8.052, 24.173], [9.819, 1.498, 16.743], [8.62, 8.06, 23.966], [2.121, 1.047, 25.566], [8.385, 8.013, 21.823], [7.26, 9.779, 22.022], [6.589, 4.616, 16.807], [0.974, 9.8, 25.987], [1.122, 2.804, 18.492], [2.12, 4.545, 25.564], [10.037, 2.798, 24.451], [4.924, 1.138, 20.544], [7.374, 4.55, 25.55], [3.418, 6.298, 25.936], [4.783, 6.299, 24.46], [3.367, 1.006, 21.826], [3.417, 9.798, 25.941], [7.782, 2.722, 18.542], [9.572, 7.581, 20.235], [0.579, 9.631, 18.558], [8.62, 1.049, 23.968], [4.561, 9.766, 22.308], [0.652, 4.548, 24.168], [4.781, 9.799, 24.463], [3.247, 4.694, 21.916], [4.633, 6.205, 22.348], [1.451, 8.137, 20.677], [3.936, 5.299, 20.048], [3.366, 8.053, 23.98], [2.77, -0.062, 19.736], [9.747, 6.221, 22.358], [4.161, 2.905, 22.272], [2.07, 6.366, 22.284], [5.896, 8.05, 24.167], [4.784, 2.798, 24.46], [0.296, 2.892, 20.366], [9.715, 2.848, 22.228], [5.898, 1.047, 24.174], [9.476, 4.611, 20.123], [10.039, 6.299, 24.449], [3.026, 8.177, 21.948], [8.671, 6.302, 25.918], [6.228, 9.797, 25.985], [7.373, 8.05, 25.552], [8.624, 4.551, 23.965], [5.734, 6.39, 20.604], [0.973, 2.799, 25.987], [8.669, 9.802, 25.929], [3.37, 1.046, 23.98], [3.179, 8.057, 17.72], [0.878, -0.351, 20.605], [5.571, 9.513, 18.533], [7.375, 1.048, 25.556], [10.035, 9.802, 24.453], [3.418, 2.795, 25.936], [5.741, 9.744, 20.562], [8.456, 0.935, 21.744], [5.898, 4.55, 24.166], [6.228, 2.803, 25.981], [0.976, 6.296, 25.982], [1.589, 1.655, 21.207], [8.668, 2.801, 25.922], [0.633, 6.259, 20.853], [3.37, 4.545, 23.98], [6.23, 2.519, 19.896], [0.652, 1.05, 24.171], [6.23, 6.301, 25.98], [6.954, 8.022, 20.222], [5.424, 6.662, 18.454], [6.305, 8.44, 16.102], [8.296, 9.28, 18.035], [4.52, 3.044, 15.22], [1.644, 3.134, 15.507], [2.256, 9.245, 12.063], [9.788, 1.058, 20.155], [2.064, -0.578, 22.289], [1.462, 6.201, 18.909], [2.708, -0.539, 17.753], [2.53, 9.403, 13.952], [8.127, 6.758, 18.038], [3.524, 5.174, 17.081], [6.919, 0.768, 16.431], [6.027, 0.114, 13.416], [4.012, 0.272, 16.531], [7.266, 0.689, 19.895], [1.235, 7.954, 14.207], [3.285, 6.38, 18.498], [9.733, 4.473, 17.084], [4.903, 3.88, 16.794], [4.935, 2.841, 18.307], [0.373, 3.019, 16.812], [2.958, 2.642, 13.843], [5.534, -0.304, 15.358], [0.125, 7.425, 16.585], [8.099, 4.747, 18.158], [8.676, 1.116, 13.846], [8.228, 0.84, 17.802], [7.258, 6.274, 22.026], [6.772, 4.631, 20.061], [2.537, 0.77, 14.041], [9.582, 9.369, 15.133], [7.246, 2.685, 21.708], [9.875, 8.046, 18.284], [9.751, 3.306, 11.842], [6.604, 8.106, 17.873], [4.35, 7.998, 20.435], [8.317, 2.774, 12.945]]}, "run_times": ["melt and quench of 2 cells with the learned potential PET-MAD, 64 runs (183 atoms): 2,191 to 5,471 s each on 4 vCPUs (AMD EPYC, Intel Xeon).", "r²SCAN relaxation, 128 runs (183 atoms): 156 to 1,100 s each on 16 vCPUs (AMD EPYC, Intel Xeon).", "HSE06 single point, 4 runs (183 atoms): 549 to 808 s each on 16 vCPUs (AMD EPYC)."]}